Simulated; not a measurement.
{"formula": "Y12Ni6Pb", "space_group": "Im-3", "property": "plasma frequency and Fermi velocity", "method": {"name": "r²SCAN", "program": "The DFT code and BoltzTraP2 26.3.1", "known_error": "In our tests on 28 metals, its plasma frequencies missed the measured ones by 13% in the median and were mostly too high, most of all in the magnets Fe and FeSn, at 1.7 and 2.6 times the measured."}, "notes": ["BoltzTraP2 interpolated the bands from 213 irreducible k-points. The sums over the Fermi surface are at 300 K, without spin–orbit coupling. The plasma frequency is Drude's, unscreened. All electrons are taken to have one mean free path λ, which isn't calculated. Correlations that make electrons heavier are left out.", "These are the figures of the magnetic order that is given, and can change much with that order."], "caution": "The crystal's structure or ground state is in some doubt; see the notes after the results.", "values": {"plasma_frequency_eV": 1.73, "rms_fermi_velocity_1e5_m_per_s": 1.81, "resistivity_times_mean_free_path_1e-16_ohm_m2": 32.8, "spin_polarisation_of_current_percent": 2}, "structure": {"cell": {"a": 9.753}, "sites": [["Y", "24g", 0, 0.1895, 0.3053], ["Ni", "12e", 0.1199, 0, 0.5], ["Pb", "2a", 0, 0, 0]], "relaxed_in": "r²SCAN", "starting_structure": "a calculated one from the Materials Project"}, "ground_state": {"method": "r²SCAN", "program": "dft", "energy_above_hull_meV_per_atom": 0, "magnetic_order": "ferromagnetic", "kind_of_order_is_decided_in_this_method": false}, "notes_on_the_results": {"notes": ["The mean plasma frequency is 1.23 eV for the majority spin and 1.21 eV for the minority spin, which add in squares. In these sums the two spins have 0.36 and 0.49 states per eV and atom, with root-mean-square velocities of 2.00 and 1.67 × 10⁵ m/s. With one relaxation time, the current's spin polarisation is 2%, in favour of the majority spin.", "The remaining notes are on the crystal's structure and ground state.", "The magnetic order is undecided, since a rougher run with opposed spins, which are slight within the atomic spheres, ended near or below parallel spins and wasn't followed up. DFT often gives a metal weak moments that the real one lacks, so this one's may not be real."]}, "run_times": {"this_property": ["r²SCAN single point with band energies, 7 runs (19 atoms, 6×6×6 k-mesh, spin-polarised): from 24 s (bands at 18 k-points) to 2.2 min (bands at 320 k-points) on 16 vCPUs (AMD EPYC), summing to 8.6 min.", "BoltzTraP2, band interpolation and Boltzmann transport, 4 runs (19 atoms, 21 bands): from 4 s (76 irreducible k-points) to 7 s (213 irreducible k-points) on 4 vCPUs (AMD EPYC), summing to 21 s.", "Together these used 2.3 vCPU-hours."]}}